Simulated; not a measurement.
{"formula": "C6H10MnN8O", "space_group": "P-1", "property": "one free layer's structure and bands, and the energy to peel it off the crystal", "method": {"name": "r²SCAN+rVV10, with HSE06 for the gap that is marked so", "program": "dft", "known_error": "Layers with moments or a Hubbard U are all but untested against measurement, and in our tests of r²SCAN+rVV10 on others its exfoliation energies lay within the wide scatter of measurements for three crystals and 35% under the one measurement for a fourth, the gaps of 11 monolayers were on average a fifth narrower than tunnelling spectra give on a substrate (which itself narrows them), and the ionisation energies of three dichalcogenides were within 0.15 eV of the usual values on a substrate, so that with the narrow gaps their affinities came out 0.4 to 0.6 eV too large, while wide-gap BN's ionisation energy was 1.5 eV too small. Those tests were all without HSE06."}, "notes": ["Energies are for each Å² that the layer has in the crystal.", "The layers touch through hydrogen atoms and may be held by hydrogen bonds, which hold none of the crystals in our tests.", "Here k is in the reciprocal vectors of the layer's cell.", "The layer's values leave out spin–orbit coupling.", "The free layer keeps the order of spins that it has within the crystal, and no other was tried.", "The shortest contact between the crystal's layers is N–H.", "The layer was relaxed with about 14 Å of vacuum between its images, keeping its symmetry, and wasn't tested for distortions or unstable vibrations. Its cell is converged to about 0.3% by its stress, with any steps made between relaxations in fixed cells.", "The space group and the ground state are the bulk crystal's, as are the sizes of the errors in the later notes, though their warnings about the method hold for the layer too.", "The remaining notes are on the crystal's structure and ground state.", "r²SCAN makes azides too stable beside N₂. So an azide can seem stable though the real one would release energy by giving off N₂.", "Without a U, the gap in r²SCAN+rVV10 of a compound with moments on an open d shell can be several times too narrow.", "r²SCAN+rVV10 can choose the wrong magnetic order, or give one to a crystal that really has none."], "caution": "Some of these results are doubtful; see the notes after them.", "values": {"exfoliation_energy_meV_per_Å2": 25.3, "exfoliation_energy_meV_per_atom": 29, "exfoliation_energy_without_relaxing_the_layer_meV_per_Å2": 30.8, "layer_band_gap_eV": 1.53, "layer_gap_is_direct": false, "layer_least_direct_gap_within_one_spin_eV": 1.64, "layer_valence_top_at": "k = (0, 0.5)", "layer_conduction_bottom_at": "k = (0.5, −0.5)", "layer_band_gap_hse06_eV": 2.83, "layer_ionisation_energy_eV": 4.44, "layer_electron_affinity_eV": 2.91, "layer_magnetic_order": "ferrimagnetic", "layer_net_moment_μB_per_formula_unit": 0.0, "layer_thickness_between_outermost_nuclei_Å": 10.71, "layer_strain_when_freed_percent": {"least": -7.8, "greatest": 3.2}, "layer_spacing_in_the_crystal_Å": 8.34, "shortest_contact_between_layers_Å": 1.78}, "structure": {"free_layer": {"layer_group_in_its_standard_setting": "p-1", "cell": {"a": 6.633, "b": 8.618, "gamma": 91.73}, "columns": ["element", "x", "y", "height_Å", "moment_within_its_sphere_μB"], "atoms": [["Mn", 0.0, 0.0, 0.0, 4.1], ["Mn", 0.5, 0.5, 0.0, -4.06], ["C", 0.9619, 0.4074, -4.312, 0.0], ["C", 0.7512, 0.4748, -4.239, 0.0], ["C", 0.3144, 0.734, -3.778, 0.0], ["C", 0.1174, 0.5135, -3.68, 0.0], ["C", 0.3953, 0.7032, -2.531, 0.0], ["C", 0.1969, 0.4826, -2.418, 0.0], ["C", 0.8031, 0.5174, 2.418, 0.0], ["C", 0.6047, 0.2968, 2.531, 0.0], ["C", 0.8826, 0.4865, 3.68, 0.0], ["C", 0.6856, 0.266, 3.778, 0.0], ["C", 0.2488, 0.5252, 4.239, 0.0], ["C", 0.0381, 0.5926, 4.312, 0.0], ["O", 0.2745, 0.027, -1.194, 0.01], ["O", 0.7255, 0.973, 1.194, 0.01], ["N", 0.1772, 0.6405, -4.357, 0.0], ["N", 0.3361, 0.5762, -1.853, -0.01], ["N", 0.9064, 0.8244, -1.4, -0.03], ["N", 0.8639, 0.1791, -1.242, -0.03], ["N", 0.8455, 0.6997, -1.098, 0.0], ["N", 0.7026, 0.2244, -1.063, 0.0], ["N", 0.5386, 0.2711, -0.889, 0.02], ["N", 0.785, 0.5746, -0.823, 0.03], ["N", 0.215, 0.4254, 0.823, 0.03], ["N", 0.4614, 0.7289, 0.889, 0.02], ["N", 0.2974, 0.7756, 1.063, 0.0], ["N", 0.1545, 0.3003, 1.098, 0.0], ["N", 0.1361, 0.8209, 1.242, -0.03], ["N", 0.0936, 0.1756, 1.4, -0.03], ["N", 0.6639, 0.4238, 1.853, -0.01], ["N", 0.8228, 0.3595, 4.357, 0.0], ["H", 0.0044, 0.3906, -5.356, 0.0], ["H", 0.6414, 0.4001, -4.762, 0.0], ["H", 0.7514, 0.5896, -4.699, 0.0], ["H", 0.364, 0.8365, -4.334, 0.0], ["H", 0.9616, 0.2949, -3.81, 0.0], ["H", 0.7037, 0.4856, -3.2, 0.0], ["H", 0.2396, 0.0169, -2.125, 0.0], ["H", 0.5079, 0.7797, -2.072, 0.0], ["H", 0.1466, 0.3812, -1.853, 0.0], ["H", 0.3648, 0.1208, -1.107, 0.0], ["H", 0.6352, 0.8792, 1.107, 0.0], ["H", 0.8534, 0.6188, 1.853, 0.0], ["H", 0.4921, 0.2203, 2.072, 0.0], ["H", 0.7604, 0.9831, 2.125, 0.0], ["H", 0.2963, 0.5144, 3.2, 0.0], ["H", 0.0384, 0.7051, 3.81, 0.0], ["H", 0.636, 0.1635, 4.334, 0.0], ["H", 0.2486, 0.4104, 4.699, 0.0], ["H", 0.3586, 0.5999, 4.762, 0.0], ["H", 0.9957, 0.6094, 5.356, 0.0]], "relaxed_in": "r²SCAN+rVV10"}, "bulk_crystal": {"cell": {"a": 7.188, "b": 8.349, "c": 9.165, "alpha": 72.99, "beta": 72.64, "gamma": 88.92}, "sites": [["Mn", "1a", 0, 0, 0], ["Mn", "1e", 0.5, 0.5, 0], ["C", "2i", 0.0532, 0.6594, 0.5782], ["C", "2i", 0.077, 0.4158, 0.2694], ["C", "2i", 0.1701, 0.1496, 0.4726], ["C", "2i", 0.2546, 0.6037, 0.5244], ["C", "2i", 0.2929, 0.2179, 0.3176], ["C", "2i", 0.4087, 0.751, 0.4649], ["O", "2i", 0.1874, 0.9141, 0.1493], ["N", "2i", -0.0008, 0.2112, 0.5243], ["N", "2i", 0.1688, 0.8765, 0.8293], ["N", "2i", 0.1988, 0.2251, 0.8707], ["N", "2i", 0.223, 0.7409, 0.8638], ["N", "2i", 0.2498, 0.3553, 0.2185], ["N", "2i", 0.2785, 0.6056, 0.893], ["N", "2i", 0.3459, 0.2547, 0.8899], ["N", "2i", 0.4954, 0.2895, 0.9069], ["H", "2i", 0.0404, 0.5256, 0.1876], ["H", "2i", 0.1245, 0.8688, 0.2668], ["H", "2i", 0.2091, 0.0449, 0.5581], ["H", "2i", 0.2662, 0.5497, 0.4267], ["H", "2i", 0.2785, 0.5054, 0.6242], ["H", "2i", 0.2987, 0.8467, 0.1228], ["H", "2i", 0.3912, 0.8458, 0.36], ["H", "2i", 0.397, 0.8105, 0.5582], ["H", "2i", 0.4281, 0.1638, 0.2729], ["H", "2i", 0.4447, 0.291, 0.5688]], "relaxed_in": "r²SCAN+rVV10", "starting_structure": "a measured one from the Crystallography Open Database"}}, "ground_state": {"method": "r²SCAN+rVV10", "program": "dft", "energy_above_hull_meV_per_atom": 269, "magnetic_order": "ferrimagnetic"}, "notes_on_the_results": {"notes": ["The layer changes its shape when it's freed, with atoms moving by up to 1.7 Å.", "The edges of the layer's gap belong to opposite spins.", "Where the edges lie is less sure than the gap, since other valleys may come close.", "In HSE06, by the DFT code, at the same positions and without spin–orbit coupling, the layer's gap is 2.83 eV. The crystal's gap in HSE06 is 2.39 eV.", "The remaining notes are on the crystal's structure and ground state.", "Its opposed Mn moments are equal, as in an antiferromagnet, and it counts as ferrimagnetic only because no symmetry relates their sites."]}, "run_times": {"this_property": ["r²SCAN+rVV10 single point, 5 runs (52 atoms, spin-polarised): from 22 s (48 k-points) to 29 s (12 k-points, cell with vacuum) on 16 vCPUs (AMD EPYC), summing to 2.0 min.", "r²SCAN+rVV10 relaxation in a fixed cell, 9 runs (52 atoms, spin-polarised): from 24 s (48 k-points, 2 steps) to 2.2 min (12 k-points, cell with vacuum, 24 steps) on 16 vCPUs (AMD EPYC), summing to 12 min.", "r²SCAN+rVV10 single point with band energies, 3 runs (52 atoms, 12 k-points, spin-polarised, cell with vacuum): from 41 s (bands at 15 k-points) to 85 s (bands at 72 k-points) on 16 vCPUs (AMD EPYC), summing to 3.2 min.", "HSE06 single point with band energies, 2 runs (52 atoms, bands at 4 k-points, spin-polarised): 61 s (18 k-points) and 88 s (6 k-points, cell with vacuum) on 32 vCPUs (AMD EPYC).", "Together these used 5.8 vCPU-hours."]}}